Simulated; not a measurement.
{"what": "the O 1s, Ti 2p and N 1s XPS lines at a defect", "defect": "O in place of N", "place": "1.2 Å inside the electrode from interface 1", "stack": "orthorhombic Hf₀.₅Zr₀.₅O₂ between TiN(111) electrodes", "series": ["XPS lines: O in place of N, in a stack of orthorhombic Hf₀.₅Zr₀.₅O₂ between TiN(111) electrodes, by its depth"], "model": "The clean cell has 356 atoms and an area of 160 Å², with sides of 15.2 and 10.5 Å. It repeats the electrode and the oxide with no vacuum, so it's a shorted capacitor with two interfaces, whose outer planes of metal are 17.9 Å apart. The electrode is 7 atomic planes of rock-salt TiN(111), ending in Ti. It's strained by +1.6% and +1.3% in the plane, to fit the oxide, which has r²SCAN's lattice. The oxide has its exact formula, with no further oxygen for the electrode. Its interior is polarised across the layers, from interface 2 towards interface 1, and its planes of Hf and Zr alternate. From interface 1 to 2, its planes of 12 cations have 12, 24, 24, 24, 24, 24 and 12 O atoms before, between and after them. The learned potential PET-MAD annealed its faces from 2200 K, with springs that kept the electrode whole and the layers from mixing. r²SCAN took the lowest of 3 such stacks, tried 28 local disturbances on it (none of the last round lowered it by over 0.06 eV), and relaxed its atoms and period. It is one model, and a real interface has many structures.", "method": "XPS binding energies by ΔSCF in VASP 6.6.1, with plane waves to 420 eV and PAW potentials, in the meta-GGA r²SCAN, the meta-GGA LAK and the GGA PBEsol, each self-consistent. A binding energy is the total energy with one core electron taken from one atom, less the ground state's, with the atoms held. The valence electrons relax about the hole. The hole is spherical and has no spin, and the other core electrons are frozen, so there are no multiplets, spin–orbit splittings, satellites or widths. The structures were relaxed beforehand in our DFT code's r²SCAN. The runs have the one k-point (¼, ¼, 0), 0.2 eV of Gaussian smearing and no spin. The electron goes to the Fermi level, so the cell stays neutral. The hole's periodic images are removed by this study's own model of a Gaussian charge between grounded plates, with the oxide's calculated optical permittivity. The metal's electrons screen the hole, partly on its own atom, whose gain is counted in the bands within about 1 eV of the Fermi level. Holes are made only in the metal and within about 5.5 Å of it, since in so small a cell a further one and its images can pull the oxide's conduction band down to the Fermi level. The defect has the lowest form that a search found near its site, from starts that were built by rule or proposed by learned potentials. It's named as it was built, and its bonds show what it became. Only a few of the added and near atoms have a hole. Most near ones were picked for a bond to an added atom or for the largest change of their potential in our DFT code, so they aren't typical. The Fermi level sets its charge. Its own images are removed by that model too, with the static permittivity and a charge that is fitted to the far atoms' levels. The PAW files are Hf_sv_GW, N, O, Ti_sv and Zr_sv. Where mixing didn't settle, a run went on by direct minimisation, and any error from FEXCP is that first try's.", "known_errors": "Against measurements, this study's HSE06 values (r²SCAN's at metals) were off on average by 0.32 eV (28.4%) in 55 shifts of atoms at interfaces or defects (with the right sign in 50 of the 51 of 0.3 eV or more), 0.33 eV (12.1%) in 16 shifts between layers (with the right sign in 16 of the 16 of 0.3 eV or more) and 0.42 eV (42% of a typical shift of 1 eV) in 38 lines counted from another element's or from a metal's Fermi level. Our marks are 25% with nine right signs in ten for each of the first two groups, and 0.5 eV for the third. By those, the first misses. Without GeO₂'s values, whose miss led us to change Ge's PAW file, the first group was 0.29 eV (26.6%) off, and the first misses. 49 more measured values have no calculated one. A measured peak's assignment to a bonding is itself often inferred, and some were measured on another shell, as Ga's and Ge's 3d. Of the shifts in the first two groups, O's 12 were 0.50 eV (32.1%) off. As a test of the frozen core, HSE06's shifts between gas molecules were set against all-electron ΔSCF in PySCF: O 1s was, on average over 15 shifts, 0.02 eV (1%) off; Ti 2p was, in one shift, 0.29 eV (7%) too large; N 1s was, on average over 5 shifts, 0.07 eV (2%) off. The oxide's binding energies include this model's interface dipole, and are probably too high: against 18 measurements, such stacks' barriers for electrons in our DFT code's HSE06 were 0.8 eV off on average (25%) with oxidised interfaces and 1.3 eV (42%) with stoichiometric ones, mostly too low. In r²SCAN, in two stacks on Ru, a 4 × 4 mesh of k-points lowered the metal's line by 0.12 to 0.13 eV, which can be most of a metal atom's shift, and six of the oxide's by up to 0.06 eV (6% of a shift of 1 eV). In four stacks, twice the area moved eight of the oxide's lines by −0.07 to +0.12 eV. It raised most those whose hole draws part of an electron into the oxide, as happens where the barrier is low. ", "notes": ["No value is given where the hole and its periodic images pull an empty level of the oxide down to the Fermi level, and so draw electrons from the metal, which sudden photoemission need not do. That is so in r²SCAN, LAK and PBEsol for O173 in the clean stack.", "With spin, our DFT code's r²SCAN gives some of the clean stack's atoms moments of up to 0.3 μB, which these runs lack."], "conventions": "A shift is positive where the binding energy is higher, and counts from a layer's mean line in the clean stack: O 1s from that of the orthorhombic Hf₀.₅Zr₀.₅O₂ and Ti 2p and N 1s from that of the electrode. A mean line is that of the layer's regular inner atoms, with their mean initial state and the mean screening of up to three of them. In the oxide they are those 3 to 5.5 Å from the metal, which screens them more than it would a thick film, and so unevenly that this zero is uncertain by a few tenths of an eV. A shift's initial-state part is that of the core's Kohn–Sham level in the ground state, and its final-state part is the rest, which comes from how the hole is screened. Each binding energy is calculated as a difference from the same line in a gas, and put on an absolute scale by the measured O 1s at 539.9 eV in H₂O (as given in Huang, J. Chem. Theory Comput., 20, 7990, 2024), Ti 2p₃/₂ at 465.4 eV in TiCl₄ (as given in Kahk, Faraday Discuss., 236, 364, 2022) and N 1s at 405.56 eV in NH₃ (as given in Huang, J. Chem. Theory Comput., 20, 7990, 2024). A shift uses no measured value. Bader charges are our DFT code's, in r²SCAN, without the hole. Atoms keep their numbers in the clean stack. A depth counts from the plane that divides two layers, which an interface's own atoms can lie on either side of. Added atoms follow the last. A change is an atom's binding energy with the defect, less its own in the clean stack. Places in Å count from the defect's centre, with z across the layers.", "mean_lines_of_the_clean_stack": [{"line": "Ti 2p", "layer": "electrode", "inner_atoms": 40, "of_which_a_hole_counts_in_the_mean": 1, "shift_eV": "the zero", "Ti 2p₃/₂ binding energy from the Fermi level, eV": {"r²SCAN": 455.11, "LAK": 454.98, "PBEsol": 455.56}, "standard_deviation_of_their_initial_state_shifts_in_PBEsol_eV": 0.06}, {"line": "N 1s", "layer": "electrode", "inner_atoms": 20, "of_which_a_hole_counts_in_the_mean": 1, "shift_eV": "the zero", "N 1s binding energy from the Fermi level, eV": {"r²SCAN": 397.06, "LAK": 396.99, "PBEsol": 397.32}, "standard_deviation_of_their_initial_state_shifts_in_PBEsol_eV": 0.02}, {"line": "O 1s", "layer": "orthorhombic Hf₀.₅Zr₀.₅O₂", "inner_atoms": 48, "of_which_a_hole_counts_in_the_mean": 2, "shift_eV": "the zero", "O 1s binding energy from the Fermi level, eV": {"r²SCAN": 531.57, "LAK": 531.51, "PBEsol": 531.63}, "standard_deviation_of_their_initial_state_shifts_in_PBEsol_eV": 0.22, "part of the line that is screening by the other layers, in the continuum model, eV": -0.34}], "the_same_atoms_in_the_clean_stack": [{"atom": "Ti98", "place": "2.3 Å into the electrode from the electrode's outer plane at interface 1", "bonds_angstrom": {"N116": 2.075, "N119": 2.1, "N120": 2.115, "N80": 2.154, "N76": 2.154, "N77": 2.161}, "bader_charge": 1.83, "Ti 2p shift, eV": {"r²SCAN": 0.08, "LAK": 0.09, "PBEsol": 0.07}, "parts_of_PBEsol's_shift_eV": {"initial_state": 0.0, "final_state": 0.07}, "Ti 2p₃/₂ binding energy from the Fermi level, eV": {"r²SCAN": 455.19, "LAK": 455.07, "PBEsol": 455.63}}, {"atom": "N113", "place": "1.2 Å into the electrode from the electrode's outer plane at interface 1", "bonds_angstrom": {"Ti130": 2.06, "Ti95": 2.098, "Ti134": 2.107, "Ti133": 2.108, "Ti91": 2.134, "Ti92": 2.143}, "bader_charge": -1.85, "N 1s shift, eV": {"r²SCAN": 0.41, "LAK": 0.42, "PBEsol": 0.39}, "parts_of_PBEsol's_shift_eV": {"initial_state": 0.3, "final_state": 0.09}, "N 1s binding energy from the Fermi level, eV": {"r²SCAN": 397.48, "LAK": 397.41, "PBEsol": 397.71}}], "with_the_defect": [{"place": "1.2 Å into the electrode from the electrode's outer plane at interface 1", "new_bonds_angstrom": {"Ti94–O357": 2.2, "Ti95–O357": 2.25, "Ti98–O357": 2.18, "Ti133–O357": 2.13, "Ti136–O357": 2.22, "Ti137–O357": 2.13}, "atoms_with_a_hole": [{"atom": "O357", "which": "added", "place": "1.2 Å into the electrode from the electrode's outer plane at interface 1", "bonds_angstrom": {"Ti133": 2.13, "Ti137": 2.131, "Ti98": 2.177, "Ti94": 2.199, "Ti136": 2.22, "Ti95": 2.25}, "bader_charge": -1.48, "O 1s shift, eV": {"r²SCAN": 0.24, "LAK": 0.25, "PBEsol": 0.25}, "parts_of_PBEsol's_shift_eV": {"initial_state": 0.87, "final_state": -0.62}, "O 1s binding energy from the Fermi level, eV": {"r²SCAN": 531.8, "LAK": 531.76, "PBEsol": 531.87}}, {"atom": "Ti98", "which": "bonded to the added O", "place": "2.4 Å into the electrode from the electrode's outer plane at interface 1", "bonds_angstrom": {"N80": 2.05, "N119": 2.092, "N120": 2.102, "N77": 2.154, "N76": 2.157, "O357": 2.177}, "bader_charge": 1.84, "Ti 2p shift, eV": {"r²SCAN": 0.12, "LAK": 0.12, "PBEsol": 0.12}, "parts_of_PBEsol's_shift_eV": {"initial_state": 0.14, "final_state": -0.02}, "Ti 2p₃/₂ binding energy from the Fermi level, eV": {"r²SCAN": 455.24, "LAK": 455.11, "PBEsol": 455.68}, "change_eV": {"r²SCAN": 0.04, "LAK": 0.03, "PBEsol": 0.05}, "parts_of_PBEsol's_change_eV": {"initial_state": 0.14, "final_state": -0.09}}, {"atom": "N113", "which": "3.0 Å from the defect's centre", "place": "1.2 Å into the electrode from the electrode's outer plane at interface 1", "bonds_angstrom": {"Ti130": 2.057, "Ti95": 2.082, "Ti133": 2.082, "Ti134": 2.104, "Ti92": 2.121, "Ti91": 2.133}, "bader_charge": -1.88, "N 1s shift, eV": {"r²SCAN": 0.55, "LAK": 0.57, "PBEsol": 0.51}, "parts_of_PBEsol's_shift_eV": {"initial_state": 0.39, "final_state": 0.12}, "N 1s binding energy from the Fermi level, eV": {"r²SCAN": 397.62, "LAK": 397.55, "PBEsol": 397.83}, "change_eV": {"r²SCAN": 0.14, "LAK": 0.15, "PBEsol": 0.13}, "parts_of_PBEsol's_change_eV": {"initial_state": 0.1, "final_state": 0.03}}], "near_atoms_angstrom": {"O357": [0.0, 0.0, 0.0], "Ti133": [-1.57, 0.91, 1.12], "Ti137": [1.46, 0.99, 1.19], "Ti98": [1.59, -0.88, -1.2], "Ti94": [-1.57, -0.88, -1.27], "Ti136": [0.04, -1.84, 1.24], "Ti95": [0.01, 1.89, -1.23], "N76": [0.01, -1.71, -2.41], "N120": [2.98, 0.06, 0.07], "N77": [1.52, 0.9, -2.41], "N119": [1.52, -2.57, 0.03], "N115": [-1.49, -2.6, 0.0], "N73": [-1.49, 0.92, -2.44], "N112": [-3.01, 0.04, -0.07], "O147": [-1.47, -0.9, 2.48], "N113": [-1.5, 2.65, -0.01], "O146": [-0.24, 1.75, 2.52]}, "PBEsol's initial-state changes of the near atoms' lines, with no hole, eV": {"Ti133 2p": 0.08, "Ti137 2p": 0.07, "Ti98 2p": 0.14, "Ti94 2p": 0.06, "Ti136 2p": 0.08, "Ti95 2p": 0.06, "N76 1s": 0.05, "N120 1s": 0.05, "N77 1s": 0.05, "N119 1s": 0.05, "N115 1s": 0.04, "N73 1s": 0.03, "N112 1s": 0.06, "O147 1s": 0.01, "N113 1s": 0.1, "O146 1s": 0.05}}], "agreement_of_the_functionals_on_the_changes": {"margin": 0.1, "all methods": {"on_each_atom's_sign": {"agree": 1, "disagree": 0, "too_close_to_tell": 1}, "on_each_pair's_order": {"agree": 0, "disagree": 0, "too_close_to_tell": 1}}, "LAK against r²SCAN": {"on_each_atom's_sign": {"agree": 1, "disagree": 0, "too_close_to_tell": 1}, "on_each_pair's_order": {"agree": 0, "disagree": 0, "too_close_to_tell": 1}, "mean_difference": 0.0, "mean_absolute_difference_as_percent_of_the_mean_size": null, "mean_absolute_difference_in_changes_between_atoms_as_percent_of_their_mean_size": null}, "PBEsol against r²SCAN": {"on_each_atom's_sign": {"agree": 1, "disagree": 0, "too_close_to_tell": 1}, "on_each_pair's_order": {"agree": 0, "disagree": 0, "too_close_to_tell": 1}, "mean_difference": 0.0, "mean_absolute_difference_as_percent_of_the_mean_size": null, "mean_absolute_difference_in_changes_between_atoms_as_percent_of_their_mean_size": null}}, "median minutes for one hole on 32 CPUs, with each functional starting from the last one's orbitals": {"PBEsol": 26.3, "r²SCAN": 21.1, "LAK": 22.9}, "run_times": ["single points of the ground state in VASP, in PBEsol, then r²SCAN, then LAK, 2 runs (356 atoms): 5,286 to 7,441 s each on 32 vCPUs (AMD EPYC).", "single points with a core hole in VASP, in PBEsol, then r²SCAN, then LAK, 10 runs (356 atoms): 3,737 to 5,722 s each on 32 vCPUs (AMD EPYC, Intel Xeon)."]}